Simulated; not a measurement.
{"formula": "SrMoCoP2", "space_group": "I-4m2", "property": "altermagnetism and spin splitting", "method": {"name": "r²SCAN", "program": "dft", "known_error": "Its classing of a given order agreed with a second analysis for all 137 antiferromagnets in our tests, so it is as sure as the calculated order and structure."}, "notes": ["In the calculated order, spins are opposed in all of the Co–Co pairs at 3.89 Å and in none at 5.50 Å. The real crystal's pattern can be another.", "The remaining notes are on the crystal's structure and ground state.", "r²SCAN puts the magnetic metals Cr, Fe and Co too low in energy beside many of their compounds, so one that has been made can seem unstable, most of all where that element is among its competing phases.", "r²SCAN can give a metal moments that are too large, or that the real one lacks, and can choose the wrong order."], "structure": {"cell": {"a": 3.89, "c": 12.224}, "sites": [["Sr", "2a", 0, 0, 0], ["Mo", "2c", 0, 0.5, 0.25], ["Co", "2d", 0, 0.5, 0.75], ["P", "4e", 0, 0, 0.3559]], "relaxed_in": "r²SCAN", "starting_structure": "a calculated one from the Alexandria database"}, "values": {"is_altermagnet": false, "largest_spin_moment_within_a_sphere_μB": 1.15}, "ground_state": {"method": "r²SCAN", "program": "dft", "energy_above_hull_meV_per_atom": 78, "magnetic_order": "antiferromagnetic"}, "notes_on_the_results": {"notes": ["It isn't an altermagnet, since a translation takes one spin's atoms to the other's, which makes the two spins' bands the same at every k-point. None of the orders that were searched is one."]}}